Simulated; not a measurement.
{"formula": "Gd2W4O15", "space_group": "P2_1/c", "property": "band gap and magnetic moments under pressure", "method": {"name": "r²SCAN, from cells of slightly less and more volume with the shape and atoms relaxed, at 0 K", "program": "dft", "known_error": "In our tests of r²SCAN on nine mostly stiff crystals without moments, the gap's dE/d ln V was on average 1.0 eV from the measured one and its dE/dP 7 meV per GPa, though a soft crystal's error per GPa can be many times that, and those tests say nothing of a magnet's slopes."}, "notes": ["The slopes leave out spin–orbit coupling, which can change them.", "The remaining notes are on the crystal's structure and ground state.", "In a wide-gap oxide of Ti, V, Nb, Ta, Mo or W, the gap in r²SCAN is typically 0 to 15% below the measured edge of absorption, by our tests.", "r²SCAN can choose the wrong magnetic order, or give one to a crystal that really has none."], "caution": "Some of these results are doubtful; see the notes after them.", "structure": {"cell": {"a": 6.79, "b": 9.753, "c": 10.765, "beta": 105.64}, "sites": [["Gd", "4e", 0.2893, 0.0239, 0.7234], ["W", "4e", 0.1137, 0.0971, 0.1534], ["W", "4e", 0.4172, 0.7456, 0.9887], ["O", "2a", 0, 0, 0], ["O", "4e", 0.0567, 0.03, 0.2919], ["O", "4e", 0.1104, 0.2227, 0.6469], ["O", "4e", 0.2463, 0.6336, 0.3862], ["O", "4e", 0.2833, 0.6546, 0.0824], ["O", "4e", 0.3749, 0.0584, 0.1783], ["O", "4e", 0.3789, 0.1664, 0.9031], ["O", "4e", 0.4837, 0.1296, 0.6049]], "relaxed_in": "r²SCAN", "starting_structure": "a calculated one from the Materials Project"}, "values": {"gap_slope_with_pressure_meV_per_GPa": 22.3, "gap_slope_with_log_volume_eV": -1.01, "least_direct_gap_slope_with_log_volume_eV": 0.24, "log_moment_slope_with_log_volume": 0.01, "hydrostatic_bulk_modulus_GPa": 45.4}, "ground_state": {"method": "r²SCAN", "program": "dft", "energy_above_hull_meV_per_atom": 24, "band_gap_eV": 4.4, "band_gap_with_spin_orbit_eV": 4.33, "magnetic_order": "antiferromagnetic", "kind_of_order_is_decided_in_this_method": false}, "notes_on_the_results": {"notes": ["With 2% less and more volume (steps of 0.02 in ln V), and the shape and atoms relaxed, in the same magnetic order, the pressure changes by +0.93 and −0.88 GPa, which is a bulk modulus of 45.4 GPa. Each 1% of volume changes a by 0.38%, b by 0.09% and c by 0.46%, and the angles too.", "The r²SCAN gap changes by +17 meV when squeezed and by −23 meV when stretched, so dE/d ln V is −1.01 eV and dE/dP is 22.3 meV per GPa.", "The least direct gap changes by −6 meV when squeezed and by +4 meV when stretched, so its dE/d ln V is 0.24 eV and its dE/dP is −5.3 meV per GPa.", "The integral of the spin density's size, which is 0.67 μB per atom, changes by −0.01% when squeezed and by +0.01% when stretched, so d ln m/d ln V is 0.01.", "A slope of under 1 eV in the volume is within the method's error, so even its sign is unsure.", "The remaining notes are on the crystal's structure and ground state.", "The magnetic order is undecided, since the lowest states are too close to rank with confidence."]}, "run_times": {"this_property": ["r²SCAN relaxation in a fixed cell, 9 runs (42 atoms, 60 k-points, spin-polarised): from 2.1 min (3 steps) to 5.5 min (6 steps) on 16 vCPUs (AMD EPYC), summing to 37 min.", "r²SCAN single point with band energies, 3 runs (42 atoms, 60 k-points, bands at 23 k-points, spin-polarised): 1.8 to 2.2 min each on 16 vCPUs (AMD EPYC), summing to 5.9 min.", "Together these used 11 vCPU-hours."]}}